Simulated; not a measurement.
{"formula": "LaMn2AmO6", "space_group": "Pmc2_1", "property": "band gap", "method": {"name": "HSE06, without phonons or spin–orbit coupling", "program": "our DFT code", "known_error": "We have no test on such magnets, and in our tests on four magnetic dioxides of actinides HSE06 missed the measured gap by 0.3 eV on average."}, "notes": ["The least direct gap is taken within one spin.", "With americium this gap may depend on the code: in our one test, of its diiodide, VASP's was 0.4 eV narrower than our DFT code's.", "HSE06's band edges were sought on its k-mesh, at points where the ground state's bands lie at or near their edges, and where its own levels pointed to a narrower gap. So a place that symmetry doesn't fix is usually taken from those bands, and is only rough.", "HSE06 can hold up moments and open a false gap in a compound that is really a metal, as many with one d electron or a mixed valence are.", "HSE06 with spin–orbit coupling isn't set up here for magnets.", "Spin–orbit coupling, which is left out, splits a partly filled f shell, and may change this gap markedly.", "Coordinates of k are in the reciprocal axes of the conventional cell.", "The remaining notes are on the crystal's structure and ground state.", "Nearly all the compounds of Am from which the hull is built are copies of like elements' compounds, so a missing competing phase is likelier than usual.", "A partly filled 5f shell has several states in r²SCAN, and a calculation can end in one that is up to 0.1 eV per atom above the lowest, with another gap and another ranking of the magnetic orders. In our tests against measurement, r²SCAN bound trivalent americium too weakly, by about 0.8 eV for each Am atom, and tetravalent by 0.4. So it can make americium divalent where it really isn't.", "The ground state's moments on americium are the spins alone, without the orbital moments that spin–orbit coupling brings. In trivalent americium, the usual kind, the orbital moment cancels the spin, so americium may really have no moment.", "r²SCAN puts the filled 5f levels of americium too high and the empty ones too low, so the real gap may be much wider than r²SCAN's, as it was by 1.5 to 2 eV in our tests of three dioxides.", "r²SCAN+U can choose the wrong magnetic order, or give one to a crystal that really has none."], "values": {"band_gap_eV": 1.44, "gap_type": "indirect, but nearly direct", "valence_top_at": "near k = (0, 0.17, 0)", "conduction_bottom_at": "Γ", "least_direct_gap_eV": 1.46, "least_direct_gap_at": "Γ", "band_gap_with_spin_orbit_eV": null, "sizes_of_the_largest_moments_within_atomic_spheres_μB": {"Am": 5.43, "Mn": 3.33}}, "structure": {"cell": {"a": 7.644, "b": 5.471, "c": 5.82}, "sites": [["La", "2a", 0, 0.2398, 0], ["Mn", "4c", 0.2535, 0.2496, 0.4409], ["Am", "2b", 0.5, 0.2576, 0.878], ["O", "2a", 0, 0.3254, 0.4249], ["O", "2b", 0.5, 0.161, 0.4665], ["O", "4c", 0.2142, 0.037, 0.7582], ["O", "4c", 0.2948, 0.4624, 0.1213]], "relaxed_in": "r²SCAN+U (U = 1.7 eV on Mn)", "starting_structure": "a guess, made by putting other elements into another crystal's structure, with its cell estimated from like compounds, by learned potentials and a fit to DFT's volumes"}, "ground_state": {"method": "r²SCAN+U", "program": "our DFT code", "energy_above_hull_meV_per_atom": 13, "band_gap_eV": 0.12, "band_gap_with_spin_orbit_eV": 0.0, "magnetic_order": "ferrimagnetic"}, "notes_on_the_results": {"notes": ["At their nearest, the two edges' k-points lie 0.19 Å⁻¹ apart.", "Both edges belong to the majority spin."]}, "run_times": {"this_property": ["Our DFT code, HSE06 single point with band energies, 3 runs (20 atoms, 36 k-points, spin-polarised): from 8.2 min to 15 min (both of those: bands at 8 k-points) on 16 vCPUs (Intel Xeon), summing to 35 min.", "Our DFT code, PBEsol+U single point, 2 runs (20 atoms, 18 k-points, spin-polarised): 32 to 35 s each on 4 vCPUs (Intel Xeon).", "Our DFT code, PBEsol+U search for the lowest filling of the orbitals (20 atoms, 18 k-points, spin-polarised, light settings): 3.0 min on 4 vCPUs (Intel Xeon).", "Together these used 9.6 vCPU-hours."]}}